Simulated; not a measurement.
{"formula": "CdV2O6", "space_group": "C2/m", "property": "elastic stiffness", "method": {"name": "r²SCAN, from the stresses under strains of about 1% with the atoms relaxed, at 0 K", "program": "dft", "known_error": "In our tests of r²SCAN on semiconductors and insulators without moments, the bulk modulus was typically 6% from the measured one (167 crystals), and the shear modulus 4%, mostly too high (57)."}, "notes": ["The constants are the independent ones, in Voigt's notation, with x along a and y in the plane of a and b.", "The first three moduli are a polycrystal's, as Hill's means of Reuss's and Voigt's bounds, and they give the sound speeds and the Debye temperature. The hydrostatic bulk modulus is a single crystal's, in the limit of zero pressure. The minimum conductivity is Cahill's estimate of what vibrations alone would carry in the same solid fully disordered, at high temperature, and isn't the crystal's.", "An elastically stable crystal can still have unstable vibrations.", "The remaining notes are on the crystal's structure and ground state.", "In our tests on thirteen oxides of pentavalent V, the gap in r²SCAN was from 13% narrower than the measured one to 30% wider, and more often wider."], "caution": "Some of these results are doubtful; see the notes after them.", "values": {"bulk_modulus_GPa": 83.7, "shear_modulus_GPa": 44.6, "young_modulus_GPa": 114, "poisson_ratio": 0.27, "elastically_stable": true, "elastic_constants_GPa": {"C11": 128, "C12": 87.7, "C13": 46.5, "C22": 246, "C23": 63.6, "C33": 107, "C44": 49.9, "C55": 41.7, "C66": 56.6, "C15": -7.2, "C25": -22.2, "C35": -29.7, "C46": 11.0}, "density_g_per_cm3": 4.8, "hydrostatic_bulk_modulus_GPa": 70.0, "bulk_modulus_bounds_GPa": [70.0, 97.4], "shear_modulus_bounds_GPa": [40.7, 48.5], "universal_anisotropy_index": 1.4, "bulk_over_shear_modulus": 1.88, "young_moduli_along_x_y_z_GPa": [89.0, 173, 69.9], "linear_compressibilities_along_x_y_z_per_TPa": [4.36, 0.85, 9.08], "longitudinal_sound_speed_km_per_s": 5.46, "transverse_sound_speed_km_per_s": 3.05, "mean_sound_speed_km_per_s": 3.39, "debye_temperature_K": 442, "minimum_lattice_thermal_conductivity_W_per_m_K": 1.2}, "measured": ["Measured: density 4280 kg/m³.", "Measured: density 4.28 g/cm³.", "Measured: density 4280 kg/m³, or 4.28 g/cm³."], "structure": {"cell": {"a": 9.403, "b": 3.538, "c": 6.979, "beta": 112.48}, "sites": [["Cd", "2a", 0, 0, 0], ["V", "4i", 0.1863, 0, 0.6398], ["O", "4i", 0.0298, 0, 0.6976], ["O", "4i", 0.3051, 0, 0.4361], ["O", "4i", 0.3338, 0, 0.8706]], "relaxed_in": "r²SCAN", "starting_structure": "a measured one from the Crystallography Open Database"}, "ground_state": {"method": "r²SCAN", "program": "dft", "energy_above_hull_meV_per_atom": 0, "magnetic_order": "none"}, "notes_on_the_results": {"notes": ["The crystal is so anisotropic that its polycrystal's bulk modulus, and what follows from that, is only a rough guide."]}, "run_times": {"this_property": ["r²SCAN relaxation in a fixed cell for the elastic constants, 9 runs (9 atoms, 200 k-points): from 9 s (1 step) to 52 s (6 steps) on 4 vCPUs, summing to 3.5 min."]}}